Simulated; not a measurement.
{"formula": "SrCa4P8", "space_group": "C2/m", "property": "point defect", "of": {"defect": "interstitial H"}, "method": {"name": "HSE06 supercell at one k-point, with the atoms held where r²SCAN left them after a search in PBEsol, and corrected for its size", "program": "VASP 6.6.1, with our DFT code for the band gap and the permittivities, and pydefect 0.10.1 for the correction", "known_error": "Hydrogen's levels were 0.09 eV from measured ones on average in eight semiconductors."}, "notes": ["Charges from +1 to −1 were calculated, in a supercell of 52 atoms whose images lie 11.0 Å apart. There, at one mean-value k-point, away from Γ, VASP relaxed twelve defect structures with PBEsol, and then, with r²SCAN, the best at each charge that the defect held. A relaxation stops, often at its first step in the second functional, once it is predicted to gain under 4 meV more in the first or 8 meV in the second, and that gain is counted. One that runs out of steps may have up to 50 meV left. The size correction (after Kumagai and Oba) uses a static permittivity of 14.0 to 15.9 by axis.", "Only its likeliest places were calculated, so a lower one may have been missed. Only the nearest neighbours are listed, so longer bonds may be left out.", "The remaining notes are on the crystal's structure and ground state.", "The gap in r²SCAN is typically 20 to 30% too narrow, by our tests."], "caution": "Some of these results are doubtful; see the notes after them.", "structure": {"cell": {"a": 6.993, "b": 11.929, "c": 7.545, "beta": 107.18}, "sites": [["Sr", "2a", 0, 0, 0], ["Ca", "4g", 0, 0.3262, 0], ["Ca", "4h", 0, 0.1645, 0.5], ["P", "4i", 0.2805, 0, 0.7425], ["P", "4i", 0.4486, 0, 0.3386], ["P", "8j", 0.2221, 0.3453, 0.7332]], "relaxed_in": "r²SCAN", "starting_structure": "a calculated one, made by putting other elements into a structure from the Materials Project or the Crystallography Open Database and relaxing it with the learned potential PET-OMat"}, "values": {"host_band_gap_eV": 1.87, "stable_charges": null, "transition_levels": [{"charges": "+1/-1", "above_valence_band_eV": null, "below_conduction_band_eV": null}]}, "ground_state": {"method": "r²SCAN", "program": "our DFT code", "energy_above_hull_meV_per_atom": 7, "magnetic_order": "none"}, "notes_on_the_results": {"notes": ["VASP then ran HSE06 on two of the defect's structures and on the perfect cell, with the atoms held. Those are the states that were stable in r²SCAN or might become so, and the hybrid hasn't tested any other charge. The valence-band top is the perfect cell's highest level, moved by r²SCAN's step from its k-point to the true top, and the gap of 1.9 eV is HSE06's by our DFT code.", "As the Fermi level rises through the gap, the defect's charge seems to go from +1 to −1. (+1/−1) isn't settled: at a charge of 0, the search for a trapped electron found only one that has at most a quarter of its orbital on any one atom, and whose depth this method can't give. Whatever that state's energy, the charges +1 and −1 cross 1.40 eV above the valence-band top and 0.47 eV below the conduction-band bottom, so the donor level is at least that deep. The charge of −1 may not be stable at all, since the state at a charge of 0 may lie lower.", "Counting from the valence-band top, the study from r²SCAN's energies, in the same gap, has (+1/−1) unsettled at 1.36 eV.", "At a charge of +1, it has 1 P at 1.42 Å. At a charge of −1, it has 3 Ca at 2.20 to 2.53 Å and 1 Sr at 2.35 Å."]}, "run_times": {"this_property": ["Our DFT code, r²SCAN single point (13 atoms, 32 k-points): 6 s on 4 vCPUs (AMD EPYC).", "Our DFT code, HSE06 single point with band energies (13 atoms, 63 k-points, bands at 6 k-points): 4.2 min on 16 vCPUs (AMD EPYC).", "Our DFT code, r²SCAN single point with band energies (13 atoms, 63 k-points, bands at 4 k-points): 9 s on 4 vCPUs (AMD EPYC).", "Our DFT code, r²SCAN DFPT Γ-point phonons, permittivity and Born charges with their ground state (13 atoms, 84 k-points, further k-points of its own for the field's response): 66 s on 16 vCPUs (AMD EPYC).", "pydefect, finite-size charge corrections, 20 runs: 2 to 4 s each on 4 vCPUs, summing to 49 s.", "Its runs, timed or not, include those on the perfect crystal, and the semilocal search for the defect's structures."]}}